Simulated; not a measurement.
{"formula": "PdSe", "space_group": "P4_2/mbc", "property": "point defect", "of": {"defect": "I on Se's site", "site": ["Se", "16i", 0.1103, 0.823, 0.2245]}, "method": {"name": "HSE06 supercell at one k-point, with the atoms held where r²SCAN left them after a search in PBEsol, and corrected for its size", "program": "VASP 6.6.1, with our DFT code for the band gap and the permittivities, and pydefect 0.10.1 for the correction", "known_error": "Twenty donors' levels were 0.13 eV from measured ones on average, but the eight deeper than 0.1 eV were 0.3 off and the worst 1.2."}, "notes": ["Only the nearest neighbours are listed, so longer bonds may be left out.", "A shallow level's depth isn't the hybrid's own, since the model takes its mass and permittivity from the study in r²SCAN."], "caution": "Some of these results are doubtful; see the notes after them.", "values": {"host_band_gap_eV": 0.92, "stable_charges": [1, 0], "further_charges_may_be_stable": true, "transition_levels": [{"charges": "+1/0", "above_valence_band_eV": 0.91, "below_conduction_band_eV": 0.01, "kind": "shallow donor"}]}, "structure": {"cell": {"a": 11.688, "c": 7.057}, "sites": [["Pd", "8g", 0.1128, 0.6128, 0.25], ["Pd", "8h", 0.0448, 0.1303, 0], ["Pd", "8h", 0.2314, 0.3578, 0], ["Se", "8g", 0.4036, 0.9036, 0.25], ["Se", "16i", 0.1103, 0.823, 0.2245]], "relaxed_in": "r²SCAN", "starting_structure": "a measured one from the Crystallography Open Database"}, "ground_state": {"method": "r²SCAN", "program": "our DFT code", "energy_above_hull_meV_per_atom": 0, "magnetic_order": "none"}, "notes_on_the_results": {"notes": ["Charges from +1 to −1 were calculated, in a supercell of 96 atoms whose images lie 13.7 Å apart. There, at one mean-value k-point, away from Γ, VASP relaxed eleven defect structures with PBEsol, and then, with r²SCAN, the best at each charge that the defect held. A relaxation stops, often at its first step in the second functional, once it is predicted to gain under 4 meV more in the first or 8 meV in the second, and that gain is counted. One that runs out of steps may have up to 50 meV left. The size correction (after Kumagai and Oba) uses a static permittivity of 20 to 21 by axis, from our DFT code's perturbation theory with r²SCAN. That functional gives this crystal a direct gap of only 0.50 eV, so the permittivity is a rough one, from a coarse k-mesh that avoids the points of high symmetry. Of two sites it is on the one that is lowest at a charge of +1, by 0.14 eV in PBEsol. Its other charges were started only there, and on another site its levels may differ.", "VASP then ran HSE06 on two of the defect's structures and on the perfect cell, with the atoms held. Those are the states that were stable in r²SCAN or might become so, and the hybrid hasn't tested any other charge. The valence-band top is the perfect cell's highest level, moved by r²SCAN's step from its k-point to the true top, and the gap of 0.9 eV is HSE06's by our DFT code.", "As the Fermi level rises through the gap, the defect's charge goes from +1 to 0. (+1/0) is shallow: no deeper state of its electron was found, and a hydrogen-like model with a calculated band mass of 0.36 free-electron masses binds it by roughly 0.011 eV. No negative state was found to be stable in the gap.", "Counting from the valence-band top, the study from r²SCAN's energies, in the same gap, has (+1/0) shallow, about 0.011 eV from the conduction-band bottom by a hydrogen-like model.", "At a charge of +1, it has 4 Pd at 2.60 Å, where Se had 4 Pd at 2.46 to 2.49 Å.", "In HSE06 some of the charge is in a band at a charge of 0, so that state is left out.", "This method can miss carriers that trap themselves on low-spin Co in its oxides, so it may miss one on Pd here, and a shallow level may in truth be deep. At a charge of −1 the extra electrons spread widely from each of the search's usual starting structures that settled in PBEsol, whose conduction band lies too low. So four distorted starting structures were relaxed again at a k-point where that band lies 0.17 eV higher. None gave a settled structure with those electrons localised in the gap. A DX centre isn't ruled out.", "These further numbers aren't settled. A state at a charge of 0 isn't counted, since some of the charge is in a band. If it is counted, then by HSE06's own states, at +1 and 0, (+1/0) lies 0.04 eV below the conduction-band bottom. The energy of so spread an electron depends on the cell. At its one k-point, the perfect crystal's lowest empty level lies 0.13 eV above the conduction-band bottom, and the electron gains up to 0.07 eV by exchange with itself.", "Another form of this crystal is 1 meV per atom lower, so this one may be unstable to a distortion that this supercell can't hold.", "The remaining notes are on the crystal's structure and ground state.", "In r²SCAN, a gap as narrow as this crystal's is often half the real one, or less."]}, "run_times": {"this_property": ["Our DFT code, r²SCAN single point (48 atoms, 12 k-points): 3.4 min on 4 vCPUs (AMD EPYC 7R43).", "Our DFT code, HSE06 single point with band energies (48 atoms, 4 k-points, bands at 6 k-points): 9.0 min on 32 vCPUs (AMD EPYC).", "Our DFT code, HSE06 single point (48 atoms, 4 k-points): 3.1 min on 32 vCPUs (AMD EPYC).", "Our DFT code, r²SCAN single point with band energies (48 atoms, 36 k-points, bands at 4 k-points): 2.7 min on 4 vCPUs (Intel Xeon Platinum 8259CL).", "Our DFT code, r²SCAN DFPT permittivity and Born charges with their ground state (48 atoms, 8 k-points): 33 min on 16 vCPUs (AMD EPYC).", "Our DFT code, r²SCAN DFPT Γ-point phonons with their ground state (48 atoms, 8 k-points): 13 min on one H100 GPU.", "pydefect, finite-size charge corrections, 11 runs: 2 s each on 4 vCPUs (AMD EPYC), summing to 22 s.", "Its runs, timed or not, include those on the perfect crystal, and the semilocal search for the defect's structures."]}}